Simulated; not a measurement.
{"formula": "KTcH2Br8", "space_group": "P-1", "property": "electric field gradients and quadrupole couplings", "method": {"name": "r²SCAN+rVV10", "program": "dft", "known_error": "In our tests on 74 crystals, none a known magnet or with a U, 83 quadrupole couplings lay typically 10% from the measured ones, but small ones can be far off, and in four salts with nearly degenerate d orbitals Fe's Mössbauer splittings were mostly 1.6 to 3 times too large."}, "notes": ["The gradients are for atoms at rest. Vzz is the tensor's principal value of largest size. A coupling is the size of eQVzz/h, for the isotope's tabulated quadrupole moment Q (Stone, IAEA, INDC(NDS)-0833, 2021). A site's number counts its element's sites in the structure's order.", "The gradients are those of the magnetic state, whose order, uneven filling of the orbitals or slight distortion can give a site a gradient or an asymmetry that the structure's symmetry forbids. Where it makes a site's atoms differ, the largest is given. An NQR line leaves out the hyperfine field of that order, which would split it.", "Our tests had no ²H.", "The remaining notes are on the crystal's structure and ground state.", "Without a U, the gap in r²SCAN+rVV10 of a compound with moments on an open d shell can be several times too narrow.", "r²SCAN+rVV10 can choose the wrong magnetic order, or give one to a crystal that really has none."], "caution": "Some of these results are doubtful; see the notes after them.", "values": {"sites": {"K": {"Vzz_1e21_V_per_m2": -1.23, "asymmetry": 0.93, "isotope": "39K", "quadrupole_coupling_size_MHz": 1.79, "highest_NQR_line_MHz": 1.02}, "Tc": {"Vzz_1e21_V_per_m2": -4.12, "asymmetry": 0.33, "isotope": "99Tc", "quadrupole_coupling_size_MHz": 12.8, "highest_NQR_line_MHz": 2.12}, "H": {"Vzz_1e21_V_per_m2": 1.5, "asymmetry": 0.01, "isotope": "2H", "quadrupole_coupling_size_MHz": 0.104, "highest_NQR_line_MHz": 0.078}, "Br1": {"Vzz_1e21_V_per_m2": 32.1, "asymmetry": 0.36, "Vzz_axis": "at 67° to the line to its nearest atom, an H", "isotope": "79Br", "quadrupole_coupling_size_MHz": 240, "highest_NQR_line_MHz": 122}, "Br2": {"Vzz_1e21_V_per_m2": 33.0, "asymmetry": 0.05, "Vzz_axis": "towards a neighbouring Tc", "isotope": "79Br", "quadrupole_coupling_size_MHz": 246, "highest_NQR_line_MHz": 123}, "Br3": {"Vzz_1e21_V_per_m2": -43.8, "asymmetry": 0.62, "Vzz_axis": "at 90° to its shortest bond (to Tc)", "isotope": "79Br", "quadrupole_coupling_size_MHz": 327, "highest_NQR_line_MHz": 174}, "Br4": {"Vzz_1e21_V_per_m2": 57.8, "asymmetry": 0.12, "Vzz_axis": "towards a neighbouring H", "isotope": "79Br", "quadrupole_coupling_size_MHz": 431, "highest_NQR_line_MHz": 216}}}, "structure": {"cell": {"a": 6.318, "b": 7.588, "c": 7.934, "alpha": 70.36, "beta": 85.97, "gamma": 86.06}, "sites": [["K", "1a", 0, 0, 0], ["Tc", "1g", 0, 0.5, 0.5], ["H", "2i", 0.3158, 0.306, 0.1574], ["Br", "2i", 0.1306, 0.5578, 0.1786], ["Br", "2i", 0.1517, 0.1721, 0.5789], ["Br", "2i", 0.3398, 0.6097, 0.563], ["Br", "2i", 0.422, 0.1348, 0.1409]], "relaxed_in": "r²SCAN+rVV10", "starting_structure": "a calculated one from the Alexandria database"}, "ground_state": {"method": "r²SCAN+rVV10", "program": "dft", "energy_above_hull_meV_per_atom": 68, "magnetic_order": "antiferromagnetic"}, "notes_on_the_results": {"notes": ["By Löwdin's projections, Br2's p orbital along the axis of Vzz holds 1.60 electrons, and the two across it 1.90 each on average; Br3's p orbital along the axis of Vzz holds 1.94 electrons, and the two across it 1.58 each on average; Br4's p orbital along the axis of Vzz holds 1.36 electrons, and the two across it 1.97 each on average. These counts move charge from anions to cations, so they compare only between sites with like neighbours, and to about 0.03 electron. In our tests such counts followed large changes of a gradient, but not always those of about 10%.", "Where the asymmetry is near 1, Vzz's sign and axis say little."]}, "run_times": {"this_property": ["r²SCAN+rVV10 single point with electric field gradients (24 atoms, 60 k-points, spin-polarised): 49 s on 16 vCPUs (Intel Xeon).", "r²SCAN+rVV10 single point (24 atoms, 60 k-points, spin-polarised): 91 s on 16 vCPUs (Intel Xeon).", "Together these used 37 vCPU-minutes."]}}